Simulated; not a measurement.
{"formula": "Y4Cu3Ag", "space_group": "Pmmm", "property": "electric field gradients and quadrupole couplings", "method": {"name": "r²SCAN", "program": "dft", "known_error": "In our tests on 74 crystals, 83 quadrupole couplings of various elements lay typically 10% from the measured ones, and within 25% four times in five, though small ones can be far off."}, "notes": ["The gradients are for atoms at rest. Vzz is the tensor's principal value of largest size. A coupling is the size of eQVzz/h, for the isotope's tabulated quadrupole moment Q (Stone, IAEA, INDC(NDS)-0833, 2021). A site's number counts its element's sites in the structure's order."], "caution": "Some of these results are doubtful; see the notes after them.", "structure": {"cell": {"a": 3.507, "b": 4.967, "c": 9.903}, "sites": [["Y", "1a", 0, 0, 0], ["Y", "1c", 0, 0, 0.5], ["Y", "2r", 0, 0.5, 0.2409], ["Cu", "1f", 0.5, 0.5, 0], ["Cu", "2s", 0.5, 0, 0.2494], ["Ag", "1h", 0.5, 0.5, 0.5]], "relaxed_in": "r²SCAN", "starting_structure": "a calculated one from the Alexandria database"}, "values": {"sites": {"Y1": {"Vzz_1e21_V_per_m2": 0.39, "asymmetry": 0.97}, "Y2": {"Vzz_1e21_V_per_m2": -0.4, "asymmetry": 0.22}, "Y3": {"Vzz_1e21_V_per_m2": 0.4, "asymmetry": 0.65}, "Cu1": {"Vzz_1e21_V_per_m2": 0.63, "asymmetry": 0.86, "Vzz_axis": "along c", "isotope": "63Cu", "quadrupole_coupling_size_MHz": 3.37, "highest_NQR_line_MHz": 1.88}, "Cu2": {"Vzz_1e21_V_per_m2": -0.14, "asymmetry": 0.63, "Vzz_axis": "along a", "isotope": "63Cu", "quadrupole_coupling_size_MHz": 0.752, "highest_NQR_line_MHz": 0.4}, "Ag": {"Vzz_1e21_V_per_m2": -1.11, "asymmetry": 0.02}}}, "ground_state": {"method": "r²SCAN", "program": "dft", "energy_above_hull_meV_per_atom": 25, "magnetic_order": "none"}, "notes_on_the_results": {"notes": ["At Cu1, a coarser mesh of k-points changes the gradient by 7%.", "At Cu2, a coarser mesh of k-points changes the gradient by 12%.", "By Löwdin's projections, Cu1's d orbitals hold 9.70 electrons, and dxy + dx²−y² − (dxz + dyz)/2 − dz² is 0.00, with z along the axis of Vzz; Cu2's d orbitals hold 9.71 electrons, and dxy + dx²−y² − (dxz + dyz)/2 − dz² is 0.00, with z along the axis of Vzz. These counts move charge from anions to cations, so they compare only between sites with like neighbours, and to about 0.03 electron. A positive imbalance makes Vzz more positive, but uneven p orbitals, which aren't counted, often outweigh it.", "At Y1, Y2, Y3 and Ag, a coarser mesh of k-points may change the gradient by up to a quarter, or by 0.04 × 10²¹ V/m² where it is small.", "Where the asymmetry is near 1, Vzz's sign and axis say little."]}, "run_times": {"this_property": ["r²SCAN single point with electric field gradients, 2 runs (8 atoms): 14 s (1,100 k-points) and 23 s (2,244 k-points) on 16 vCPUs (AMD EPYC).", "r²SCAN single point (8 atoms, 512 k-points): 57 s on 4 vCPUs (Intel Xeon).", "Together these used 14 vCPU-minutes."]}}